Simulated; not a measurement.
{"formula": "PbLa2Cl8", "space_group": "C2/m", "property": "relaxed structure and formation energy", "method": {"name": "r²SCAN+rVV10", "program": "dft"}, "notes": ["The values with spin–orbit coupling rest on a further run, with no atom moved. All the others leave it out. In our tests on four compounds of Pb, formation energies lay 0.12 eV per atom below measured enthalpies on average without the coupling, and 0.03 below with it.", "The hull is built from a list of measured and predicted phases of these elements, in the same method. Most of those were relaxed by a learned potential and then loosely by DFT, which in a few left the potential's cell as it was.", "Without spin–orbit coupling, which lowers free atoms of Tl, Pb, Bi and Po, the cohesive energy is too high.", "A label such as Cl1 counts that element's sites, in the structure's order.", "The formation energy is relative to fcc Pb, double hcp La and Cl₂ molecules.", "Our list of phases has no other structure of this formula, so none was compared.", "Without spin–orbit coupling, the gap in r²SCAN+rVV10 of a halide of Tl or Pb is typically about 10% too narrow.", "With spin–orbit coupling a gap in r²SCAN+rVV10 is usually too narrow, so it needn't be nearer the real one than the gap without."], "caution": "Some of these results are doubtful; see the notes after them.", "values": {"formation_energy_eV_per_atom": -2.448, "energy_above_hull_meV_per_atom": 39, "cohesive_energy_eV_per_atom": 4.45, "band_gap_eV": 3.79, "gap_is_direct": false, "least_direct_gap_eV": 3.95, "density_g_per_cm3": 4.6, "volume_Å3_per_atom": 25.2, "magnetic_order": "none", "formation_energy_with_spin_orbit_eV_per_atom": -2.418, "band_gap_with_spin_orbit_eV": 3.21, "least_direct_gap_with_spin_orbit_eV": 3.38, "dimensions_of_bonding": 3, "is_polar": false, "nearest_neighbours_Å": {"La–Cl": 2.83, "Pb–Cl": 2.91}, "neighbours": {"Pb": "8 Cl (4 at 2.91, 2 at 3.16 and 2 at 3.28 Å) [PbCl₈ cube]", "La": "9 Cl at 2.83 to 3.04 Å", "Cl1": "2 La at 2.94 Å and 1 Pb at 3.16 Å", "Cl2": "3 La (1 at 2.96 and 2 at 3.01 Å) and 1 Pb at 3.28 Å", "Cl3": "3 La (1 at 2.83 and 2 at 3.04 Å)", "Cl4": "1 La at 2.89 Å and 2 Pb at 2.91 Å"}, "lowest_mixture_of_other_formulas": [{"formula": "LaCl3", "space_group": "P6_3/m", "share_of_atoms": 0.727, "formation_energy_eV_per_atom": -2.871, "structure_is_from": "the Materials Project"}, {"formula": "PbCl2", "space_group": "Pnma", "share_of_atoms": 0.273, "formation_energy_eV_per_atom": -1.464, "structure_is_from": "the Materials Project"}], "energy_above_that_mixture_meV_per_atom": 39}, "structure": {"cell": {"a": 18.192, "b": 4.569, "c": 7.012, "beta": 72.02}, "sites": [["Pb", "2a", 0, 0, 0], ["La", "4i", 0.3196, 0, 0.6899], ["Cl", "4i", 0.0968, 0, 0.5404], ["Cl", "4i", 0.176, 0, 0.0339], ["Cl", "4i", 0.29, 0, 0.3164], ["Cl", "4i", 0.4625, 0, 0.7892]], "relaxed_in": "r²SCAN+rVV10", "before_relaxation": {"source": "a calculated one from the Alexandria database", "space_group": "C2/m", "cell": {"a": 21.424, "b": 4.191, "c": 7.909, "beta": 94.78}, "sites": [["Pb", "2a", 0, 0, 0], ["La", "4i", 0.3392, 0, 0.6618], ["Cl", "4i", 0.1145, 0, 0.526], ["Cl", "4i", 0.1371, 0, 0.0697], ["Cl", "4i", 0.2595, 0, 0.332], ["Cl", "4i", 0.4774, 0, 0.7494]]}}, "notes_on_the_results": {"notes": ["DFT reaches this structure both by itself and after a learned potential has taken the relaxation's first steps. No distortion of lower symmetry was looked for, except any that an order of spins or orbitals brings, so the crystal may be unstable against one.", "The crystal's relaxation moved far from the starting structure.", "Through its 8 Cl, Pb shares edges with 2 Pb and 4 La, and corners with 6 La. Through its 9 Cl, La shares faces with 2 La, edges with 2 Pb and 4 La, and corners with 3 Pb.", "The crystal's strongest bonds, judged by their lengths, formed layers before its relaxation, and now form a three-dimensional network. A bond that joins them, La–Cl, has shortened from 5.61 to 2.96 Å.", "No moments survive from a start with parallel spins.", "The band gap is indirect, from the zone-boundary point k = (0.5, 0.5, 0) to Γ. The least direct gap lies at the zone-boundary point k = (0.5, 0.5, 0). Here k is in the reciprocal axes of the conventional cell."], "on_the_method": {"known_error": "On compounds with a large volume per atom in our tests, it missed measured formation enthalpies by 0.06 eV per atom and volumes by 1.7% on average. Its competing phases and elements may have used any of our builds. Put on one zero, their energies agreed within 0.13 meV per atom in nine of ten, but about one magnetic run in fifty ended in another state."}}, "run_times": {"relaxation_and_ground_state": ["The learned potential PET-MAD, first guess at the structure, which DFT may not use (11 atoms): 11 s on 4 vCPUs (AMD EPYC).", "r²SCAN+rVV10 single point, 3 runs (11 atoms): from 9 s (24 k-points) to 25 s (36 k-points, spin-polarised) on 4 vCPUs (Intel Xeon), summing to 57 s.", "r²SCAN+rVV10 single point (11 atoms, 160 k-points): 6 s on 16 vCPUs (Intel Xeon).", "r²SCAN+rVV10 relaxation, 3 runs (11 atoms): from 7 s (36 k-points, 2 steps) to 22 s (36 k-points, 14 steps) on 16 vCPUs, summing to 50 s.", "r²SCAN+rVV10 relaxation (11 atoms, 24 k-points, 2 steps): 10 s on 4 vCPUs (Intel Xeon).", "r²SCAN+rVV10 single point with band energies (11 atoms, 36 k-points, bands at 86 k-points): 9 s on 16 vCPUs (Intel Xeon).", "r²SCAN+rVV10 single point with band energies, 2 runs (11 atoms, 36 k-points): 10 s (bands at 15 k-points) and 15 s (bands at 28 k-points) on 4 vCPUs (Intel Xeon).", "r²SCAN+rVV10+SOC single point with band energies, 2 runs (11 atoms, 24 k-points): 14 s (bands at 11 k-points) and 17 s (with a search for the band edges over many further k-points) on 16 vCPUs (Intel Xeon).", "Together these used 32 vCPU-minutes."]}}